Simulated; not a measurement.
{"formula": "Cu2HgSnTeSe3", "space_group": "Cm", "property": "optical response and colour of a metal", "method": {"name": "r²SCAN+rVV10", "program": "dft", "known_error": "In our tests on 21 metals, its reflectance near 633 nm missed the measured one by 4 percentage points in the median, but by 19 to 28 in copper, TiN and AuAl₂, and in an earlier test by 38 in VN."}, "notes": ["The spectrum is that of independent particles, without local fields or spin–orbit coupling. The free electrons' damping isn't calculated, but taken as 0.1 eV. The transitions between bands are smeared by 0.1 eV, and their lifetimes, which would smooth peaks and dips, are left out.", "A reflectance is a flat surface's at normal incidence, and the colour is that of its mirror reflection in daylight. They and ε are means over polarisations. The film is free-standing and has that mean ε, and the sunlight is AM1.5G. The sphere is far smaller than the wavelength, and a value for a range is a mean over photon energy. The dip is the lowest clear local minimum from 390 to 750 nm, and its place is only rough.", "r²SCAN+rVV10 puts the filled d bands of Cu too high, so any transitions from them begin too low, in a true metal by some tenths of an eV.", "The remaining notes are on the crystal's structure and ground state.", "r²SCAN+rVV10 puts Cu's and Ag's filled d levels too high, so such a compound's gap is typically 0.6 to 1.1 eV too narrow, and can close."], "caution": "Some of these results are doubtful; see the notes after them.", "structure": {"cell": {"a": 8.397, "b": 8.381, "c": 7.146, "beta": 125.48}, "sites": [["Cu", "4b", 0, 0.2364, 0], ["Hg", "2a", 0.4911, 0, 0.4811], ["Sn", "2a", 0.9775, 0, 0.482], ["Te", "2a", 0.381, 0, 0.7807], ["Se", "2a", 0.8841, 0, 0.7686], ["Se", "4b", 0.3507, 0.2574, 0.2053]], "relaxed_in": "r²SCAN+rVV10", "starting_structure": "a calculated one from the Open Quantum Materials Database"}, "values": {"unscreened_plasma_energy_of_free_electrons_eV": null, "polarisation_of_plasmon_and_onset": "none, as they are those of the mean ε", "lowest_plasmon_eV": null, "interband_onset_eV": null, "reflectance_percent": {"450 nm": 29, "550 nm": 30, "633 nm": 30, "650 nm": 30}, "permittivity_at_633_nm": {"ε1": 7.6, "ε2": 6.5}, "dip_in_reflectance": {"wavelength_nm": 440, "reflectance_percent": 29}, "interband_ε2": {"0.5 eV": 5.4, "0.75 eV": 5.6, "1 eV": 6.7, "1.25 eV": 9.3, "1.5 eV": 10, "2 eV": 6.4, "3 eV": 6.2, "5 eV": 8.5}, "colour_CIELAB": {"L*": 62, "a*": -1, "b*": 2, "C*": 2}, "sunlight_absorbed_by_an_opaque_piece_percent": 66, "daylight_through_a_10_nm_film_percent": 50, "width_of_hyperbolic_range_eV": 0.0, "absorption_of_a_small_sphere_in_water_um2_per_um3": {"400 to 700 nm": 10, "700 to 1350 nm": 4.7}, "mean_interband_ε2_from_800_to_2500_nm": 7.6}, "ground_state": {"method": "r²SCAN+rVV10", "program": "dft", "energy_above_hull_meV_per_atom": 30, "magnetic_order": "none"}, "notes_on_the_results": {"notes": ["In this method it is a semimetal, whose few free carriers depend on how the Fermi level is smeared. Their plasma energy comes out about 0.3 eV, which is too rough to count as a value, and the plasmon gets none either.", "Up to 8 eV, the mean ε₂ of the transitions between bands has local peaks of 11 at 1.4 eV, 10 at 3.6 eV and 8.8 at 4.8 eV. It is already over 1 at 0.3 eV, the lowest energy that is looked at, so no onset is given.", "The absorption of a small sphere of it in water has no strong, clear peak between 0.5 and 5 eV, but rises to 42 μm² per μm³ by 5 eV. The sphere's plasmon needs ε₁ near −3.5 and a small ε₂.", "From 6.43 eV to 6.81 eV, ε₁ is negative for one polarisation and positive for another, and that is the widest of several such stretches. But to count as hyperbolic it has to be larger in size than ε₂ in both, and no such range is 0.05 eV wide. Within that stretch it comes nearest at 6.52 eV, where ε is −0.75 + 8.1i at 53° from c and 0.57 + 6.5i at 17° from a."]}, "run_times": {"this_property": ["r²SCAN+rVV10 single point with independent-particle optics (8 atoms, 288 k-points, 57 empty bands): 31 min on 16 vCPUs (AMD EPYC)."]}}